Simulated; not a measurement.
{"formula": "YAuGeTe3", "space_group": "P2_1/m", "property": "band gap", "method": {"name": "HSE06, without phonons or spin–orbit coupling, but for the values that name the coupling", "program": "dft", "known_error": "In our tests on 27 semiconductors to which it gave under 1 eV, HSE06 missed the measured gap by 0.2 eV on average."}, "notes": ["HSE06's band edges were sought on its k-mesh, at points where the ground state's bands lie at or near their edges, and where its own levels pointed to a narrower gap. So a place that symmetry doesn't fix is usually taken from those bands, and is only rough.", "The change that spin–orbit coupling makes to the gap is from HSE06 made self-consistent with it.", "In our tests on 16 gaps under 4 eV, HSE06 with the coupling was 0.2 eV narrower than measured on average, and it can be 1 eV narrower in an ionic crystal.", "Coordinates of k are in the reciprocal axes of the conventional cell."], "structure": {"cell": {"a": 8.353, "b": 4.267, "c": 10.179, "beta": 105.97}, "sites": [["Y", "2e", 0.231, 0.25, 0.178], ["Au", "2e", 0.628, 0.25, 0.5966], ["Ge", "2e", 0.8696, 0.25, 0.3054], ["Te", "2e", 0.0648, 0.25, 0.864], ["Te", "2e", 0.1976, 0.25, 0.4802], ["Te", "2e", 0.5215, 0.25, 0.8255]], "relaxed_in": "r²SCAN+rVV10", "starting_structure": "a calculated one from the Open Quantum Materials Database"}, "values": {"band_gap_eV": 0.89, "gap_type": "indirect", "valence_top_at": "near k = (0.01, 0.03, 0.49)", "conduction_bottom_at": "near k = (0.13, 0, 0.09)", "least_direct_gap_eV": 1.04, "least_direct_gap_at": "Γ", "band_gap_with_spin_orbit_eV": 0.74, "least_direct_gap_with_spin_orbit_eV": 0.83}, "ground_state": {"method": "r²SCAN+rVV10", "program": "dft", "energy_above_hull_meV_per_atom": 113, "band_gap_eV": 0.55, "band_gap_with_spin_orbit_eV": 0.43, "magnetic_order": "none"}, "notes_on_the_results": {"notes": ["At their nearest, the two edges' k-points lie 0.25 Å⁻¹ apart."]}, "run_times": {"this_property": ["HSE06 single point with band energies, 2 runs (12 atoms): 19 s (12 k-points, bands at 3 k-points) and 43 s (48 k-points, bands at 7 k-points) on 16 vCPUs (AMD EPYC).", "HSE06+SOC single point with band energies (12 atoms, 12 k-points, bands at 3 k-points): 68 s on 32 vCPUs (AMD EPYC).", "Together these used 53 vCPU-minutes."]}}